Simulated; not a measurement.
{"property": "XPS core-level shifts at a defect", "host": "β-Ga₂O₃", "formula": "Ga2O3", "space_group": "C2/m", "defect": "Be on a site of Ga next to S on a site of O", "symbol": "Be_Ga–S_O(-1)", "charge": -1, "series": ["Core-level shifts of Be in β-Ga₂O₃", "Core-level shifts of S in β-Ga₂O₃", "Core-level shifts of the host's atoms around a guest on a site of Ga next to S on a site of O in β-Ga₂O₃"], "method": "Every value is calculated by DFT, and not measured, in the plane-wave PAW program VASP 6.6.1. The cell has 170 sites, on a lattice from r²SCAN in our DFT code, with one mean-value k-point, a cutoff of 410 eV, a finer grid for the density than usual and the PAW files Be_GW, Ga_d_GW, O and S_GW. The start is the lowest state of this charge in an earlier search of many sites, shapes and spins, in r²SCAN and HSE06. Its relaxation is in the meta-GGA r²SCAN, as a closed shell. That state's bonds, charges and core levels are used to choose at most three atoms, within 5.5 Å of the defect. On that structure, r²SCAN, the screened hybrid HSE06 and the GGA PBEsol give each one's binding energy as the difference of two total energies (ΔSCF), without and with a whole core hole. Its electron leaves the cell, the valence electrons relax, and the atoms and the other core electrons are held. The hole has no spin, and there is no spin–orbit coupling. Such an energy holds a constant of the PAW file, so only its shift is given, from a reference in the same supercell. Our own code aligns each cell with the perfect one by its far atoms' core levels, and takes out the potential of a charged defect's images, as Kumagai and Oba's point charges (Phys. Rev. B 89, 195205) in the crystal's calculated static permittivity. Bader charges are from critic2, with the smooth valence density summed in the whole density's basins, so they can differ from all-electron ones. The warm-ups start from neutral atoms' density, which in a charged cell draws a harmless warning from VASP's mixer (BRMIX).", "definitions": "A positive shift is to a higher binding energy. It's that between two peaks of one sample, with one Fermi level, in the limit of few defects. A defect that moves the Fermi level also moves all the peaks together, which isn't counted. A charged defect's own potential is counted, with no screening by free carriers or by a nearby defect of the other sign. The initial-state part is from the Kohn–Sham core level in the ground state, and the screening part is the rest, which is negative where the electrons screen the hole better than at the reference. The final state is the one that an SCF with a closed shell reached, and there are no satellites, widths or intensities. Few atoms lie beside a dilute defect, so a shift doesn't show that its peak could be seen. A small v is a vacancy.", "lab_check": "This method missed its lab check, whose mark was a mean miss of 25%. On 36 shifts of a host's atom with one or two known bonds changed, r²SCAN's mean miss was 0.63 eV, or 56% of the measured shifts' mean size (59% in HSE06 and 52% in PBEsol). Of the 34 that were measured at 0.3 eV or more, it gave 33 the right sign and 1 almost no shift, but it gave the smaller shift of Si–H in silicon the wrong sign. All are lines of O, C, Si, Ge or As, so no metal's line was checked, and none was measured at a lone defect in a bulk crystal. They are of the same bond at a surface, at an interface or in a film, where its strain, screening and charge differ. Our shift was too large in 13 of the 14 where our defect was charged (mostly O–H), and too small in 15 of the 22 where it was neutral. On 6 shifts between two forms of a guest, mostly in heavily doped or implanted samples, r²SCAN's mean miss was 2.55 eV (89%), with every sign right. Most of that miss is from two shifts in SiO₂ between forms of opposite charge, which it made about 2.5 times too large.", "known_error": "In our tests in r²SCAN, a cell about twice as large moved 35 shifts at 16 charged defects by a mean 0.02 eV (1.5% of their mean size) and at most 0.08, and 12 shifts at 6 neutral ones by a mean 0.04 eV (6%) and at most 0.15, at a deep defect in silicon. A cutoff of 600 eV with harder PAW files for the light elements moved 20 shifts by a mean 0.01 eV (0.7%). Like atoms' core levels in the perfect cells differ by up to 0.04 eV, and mostly by under 0.01, so a shift of under 0.1 eV means little. Searching 61 defects again, with three times the random moves, found a lower state at 7 of their 183 stable charges (4%).", "notes": ["For Be 1s, r²SCAN's initial-state shifts are rough, and so are its screening parts. The whole shifts aren't affected.", "In our tests on a few gas molecules, the frozen core of this PAW file for S made S 2p shifts about 6% larger than all-electron ΔSCF's in PySCF."], "lines": [{"line": "Be 1s", "atom": "Be1", "which": "the defect's own Be", "neighbours_in_r²SCAN": "3 O at 1.62 to 1.68 Å and 1 S at 2.13 Å", "Bader_charge_in_r²SCAN_e": 1.73, "against": "the line of Be_Ga(-1) in the same crystal", "shift_eV": {"r²SCAN": -0.23, "HSE06": -0.24, "PBEsol": -0.22}, "agreement_between_methods": "The three methods agree on the sign. They span 0.02 eV, or 9% of their mean size.", "parts_in_r²SCAN_eV": {"initial_state": 0.07, "screening": -0.3}, "alignment_and_images_included_in_r²SCAN_eV": 0.08, "reference_sites_in_r²SCAN": [{"neighbours": "4 O at 1.65 to 1.83 Å", "Bader_charge_e": 1.74}]}, {"line": "S 2p", "atom": "S2", "which": "the defect's own S", "neighbours_in_r²SCAN": "1 Be at 2.13 Å and 2 Ga at 2.25 to 2.26 Å", "Bader_charge_in_r²SCAN_e": -1.11, "against": "the line of S_O(0) in the same crystal", "shift_eV": {"r²SCAN": -1.03, "HSE06": -1.04, "PBEsol": -0.97}, "agreement_between_methods": "The three methods agree on the sign. They span 0.07 eV, or 7% of their mean size.", "parts_in_r²SCAN_eV": {"initial_state": -1.03, "screening": 0.0}, "alignment_and_images_included_in_r²SCAN_eV": -0.35, "reference_sites_in_r²SCAN": [{"neighbours": "3 Ga at 2.18 to 2.28 Å", "Bader_charge_e": -0.97}]}, {"line": "Ga 2p", "atom": "Ga7", "which": "the Ga whose bonds the defect changes most, or one of several such, which is on or near a site of its own, 2.3 Å from the nearest part of the defect", "neighbours_in_r²SCAN": "5 O at 1.94 to 2.11 Å and 1 S at 2.26 Å", "Bader_charge_in_r²SCAN_e": 1.87, "against": "the line of Ga on the same kind of site in the perfect crystal", "shift_eV": {"r²SCAN": -0.46, "HSE06": -0.48, "PBEsol": -0.45}, "shift_from_the_mean_line_of_all_its_sites_eV": {"r²SCAN": -0.51, "HSE06": -0.52, "PBEsol": -0.52}, "agreement_between_methods": "The three methods agree on the sign. They span 0.03 eV, or 6% of their mean size.", "parts_in_r²SCAN_eV": {"initial_state": -0.23, "screening": -0.23}, "alignment_and_images_included_in_r²SCAN_eV": -0.27, "reference_sites_in_r²SCAN": [{"share": 0.5, "neighbours": "4 O at 1.84 to 1.87 Å", "Bader_charge_e": 1.91, "shift_from_the_mean_eV": 0.04}, {"is_this_atom's": true, "share": 0.5, "neighbours": "6 O at 1.94 to 2.08 Å", "Bader_charge_e": 2.0, "shift_from_the_mean_eV": -0.04}]}], "structure_in_r²SCAN": {"shape": "One Be lies 0.38 Å from a 4-fold site of Ga, with 3 O at 1.62 to 1.68 Å and 1 S at 2.13 Å. One S lies 0.41 Å from a 3-fold site of O, with 1 Be at 2.13 Å, 2 Ga at 2.25 to 2.26 Å and 2 O at 2.85 to 2.86 Å. Those two atoms are 2.13 Å apart. The site of Ga that holds Be is of kind 1 of 2, which has 4 O at 1.84 to 1.87 Å in the perfect crystal. The site of O that holds S is of kind 3 of 3, which has 3 Ga at 1.84 to 1.94 Å in the perfect crystal.", "largest_force_eV_per_Å": 0.02, "triplet_above_the_closed_shell_at_this_structure_and_k_point_eV": 3.12, "nearest_and_most_shifted_atoms": {"columns": "atom, x, y and z (Å from the defect's middle), Bader charge (e), and initial-state shift (eV; Be 1s, Ga 2p, O 1s and S 2p) from its own site in the perfect crystal, or for one of the defect's own atoms from its reference", "rows": ["Be1 0.459 -0.002 0.962 +1.73 +0.07", "S2 -0.458 0.002 -0.961 -1.11 -1.03", "O3 1.312 -1.383 0.984 -1.41 -0.84", "O4 1.312 1.379 0.977 -1.41 -0.85", "O5 -0.898 -0.005 1.946 -1.42 -0.85", "Ga6 0.258 -1.589 -2.385 +1.87 -0.23", "Ga7 0.261 1.590 -2.394 +1.87 -0.23", "O8 -2.609 1.558 0.086 -1.29 -0.46", "O9 -2.609 -1.566 0.089 -1.29 -0.46", "O10 -1.674 -1.580 -3.106 -1.31 -0.42", "O11 -1.677 1.581 -3.113 -1.31 -0.41", "Ga12 0.377 2.913 0.592 +1.91 -0.34", "Ga13 0.379 -2.919 0.602 +1.91 -0.34", "O14 0.411 0.006 -3.783 -1.31 -0.35", "Ga15 -2.930 -1.508 -1.719 +1.91 -0.28", "Ga16 -2.931 1.509 -1.721 +1.91 -0.28", "Ga17 -1.126 -1.504 3.293 +1.99 -0.42"]}, "references": {"Be_Ga(-1)": "One Be lies on a 4-fold site of Ga, with 4 O at 1.65 to 1.83 Å. The site of Ga that holds Be is of kind 1 of 2, which has 4 O at 1.84 to 1.87 Å in the perfect crystal.", "S_O(0)": "One S lies 0.43 Å from a 3-fold site of O, with 3 Ga at 2.18 to 2.28 Å. The site of O that holds S is of kind 3 of 3, which has 3 Ga at 1.84 to 1.94 Å in the perfect crystal."}, "primitive_cell_Å": ["0.0000 3.0398 0.0000", "-1.3888 0.0000 5.6410", "6.1283 -1.5199 0.0022"], "supercell_matrix": [[-2, -2, -1], [-4, 1, 0], [1, -1, -2]], "nearest_image_Å": 12.6}, "run_times": ["r²SCAN relaxation in VASP, with core levels and a triplet's single point, 3 runs (170 atoms): 1,319 to 2,026 s each on 16 vCPUs (AMD EPYC).", "r²SCAN relaxation of the perfect cell in VASP, with core levels (170 atoms): 1,010 s on 16 vCPUs (AMD EPYC).", "r²SCAN single point in VASP, and its Bader charges in critic2, 4 runs (170 atoms): 604 to 762 s each on 16 vCPUs (AMD EPYC).", "r²SCAN single points without a core hole and with each, in VASP, from a semilocal warm-up, 5 runs (170 atoms): 945 to 2,180 s each on 16 vCPUs (AMD EPYC, Intel Xeon).", "HSE06 single point without a core hole, in VASP, from a semilocal warm-up, 4 runs (170 atoms): 2,408 to 3,185 s each on 16 vCPUs (AMD EPYC).", "HSE06 single point with a core hole, in VASP, from a semilocal warm-up, 10 runs (170 atoms): 2,018 to 3,815 s each on 16 vCPUs (AMD EPYC, Intel Xeon).", "PBEsol single points without a core hole and with each, in VASP, from a semilocal warm-up, 5 runs (170 atoms): 457 to 1,394 s each on 16 vCPUs (AMD EPYC).", "PBEsol single point without a core hole, in VASP, from a semilocal warm-up (170 atoms): 371 s on 16 vCPUs (AMD EPYC)."]}